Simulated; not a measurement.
{"title": "The resistivity that dilute H adds to WSi2", "method": "Plane-wave PAW DFT in our DFT code, at 570 eV with a Fermi–Dirac smearing of 0.1 eV. In a small cell of 81 sites, r²SCAN relaxed each defect from one or more shaken starts with no symmetry, and the lowest end was searched for lower electronic and magnetic states in each functional but LAK, which is run without spin, and only where r²SCAN finds no moment. A moment that gains under 0.01 eV is dropped. That form, and up to two within 0.2 eV of it, were then relaxed with their symmetry held in a large cell of 225 sites at the crystal's own lattice, which chose between them. The resistivity is that of a lone defect in the infinite metal, to all orders in the large cell's self-consistent potential (on 3×3×3 k-points), and is averaged over its equivalent sites and orientations. One at.% is one defect for each 100 of the crystal's atoms. PBEsol, RPBE and LAK take the same structure, scaled to their own volume of the crystal. It's the cold, dilute limit, with no phonons, clusters or Kondo effect, and with no spin–orbit coupling unless that is named.", "our tests": "In our r²SCAN tests on about ten symmetric defects in six good metals, a denser mesh or a smearing of 0.04 eV changed the resistivity by at most 2%, and a cell of half the size by at most 4% (or 5% for one very weak scatterer). On 28 impurities' places, about twice as many fresh starts of the same kinds found nothing lower by more than about 0.01 eV, but other kinds of start often did. The functionals' spread is no bound on the error. Every guest between the sites also had a separate search, which began with it in a host atom's place. That found a lower form for about one in twelve, all in compounds, and their records give that form or tell of it. About half of all the guests between the sites also had a wider search in VASP, which led to a form lower than ours for about 4% of them, so some of the rest probably have one too. Where H, B, C, N, O, F, P, S, Cl or Ar stands for a host atom, it was also searched from farther off that site. That found a lower form or pair at about one site in five, as their records say. Other guests had that search only in a few roomy hosts. About 600 of the searched sites also had a wider search in VASP, which led to a still lower form or pair at about 4% of them, so some of the rest probably have one too.", "lab check": "This method passed its lab check on elemental metals. The main method differed from the measured residual resistivities of 67 solutes and vacancies, in 12 elemental metals, by 30% on average, where our limit for passing is 35%. The 6 vacancies were off by a factor of 1.6 on average (5 too high), and the 12 solutes in cobalt by a factor of 1.6 on average (11 too low). The worst was a magnetic solute, too low by a factor of 4.9 in r²SCAN, but within a quarter in three other functionals. The main method differed from 6 less certain values, among them Ru's only two, by a factor of 2.3 on average. We found no measurement for Rh, Ir or a compound.", "host": {"formula": "WSi2", "structure": "C11b", "space group": "I4/mmm (139)", "a, b and c in r²SCAN, Å": [3.212, 3.212, 7.804]}, "defects": [{"defect": "H between the sites", "the added resistivity in the dilute limit, in µΩ·cm per at.%, as a mean over directions": {"r²SCAN": 6.87, "PBEsol": 5.53, "RPBE": 5.92, "LAK": 7.78}, "the methods' range, as % of their mean": 34, "that resistivity along each axis, in r²SCAN": {"a": 7.3, "c": 6.01}, "that resistivity from the small cell, in r²SCAN": {"relaxed": 12.5, "relaxed, with spin–orbit coupling": 13.6}, "the relaxed defect, in r²SCAN": {"nearest atoms' distances from it, Å (and those of their sites in the perfect crystal)": ["2 Si at 1.80 (1.65)", "2 W at 1.85 (1.84)"], "largest move of a host atom, Å": 0.15, "swelling of the crystal at a fixed number of sites, Å³, from the stress": 3.0, "Bader charge, e": -0.64, "host atoms' median Bader charges, e": {"W": 0.1, "Si": -0.05}}, "search": {"starts": 7, "of which ended in this form": 7}, "doubts": ["Some of these results are doubtful; see the notes after them."], "notes_on_the_results": {"doubts": ["Defects add very much in this crystal, as they do in semimetals. The value is only the slope at vanishing concentration, with the pure, cold crystal's Fermi level. A whole at.% would shift and blur the bands, and may add far less, as it may at room temperature.", "The small cell's value is 82% higher, so the large one's may not have converged.", "In r²SCAN, PBEsol, RPBE and LAK the program warns that the defect's disturbance fills the supercell."]}}, {"defect": "H bound to a vacancy on the W site", "the added resistivity in the dilute limit, in µΩ·cm per at.%, as a mean over directions": {"r²SCAN": 60.0, "PBEsol": 63.7, "RPBE": 61.5, "LAK": 56.8}, "the methods' range, as % of their mean": 11, "that resistivity along each axis, in r²SCAN": {"a": 77.4, "c": 25.0}, "that resistivity from the small cell, in r²SCAN": {"relaxed": 56.0, "with the host's atoms left on their sites": 67.6, "relaxed, with spin–orbit coupling": 64.8}, "the relaxed defect, in r²SCAN": {"nearest atoms' distances from it, Å (and those of their sites in the perfect crystal)": ["1 Si at 1.53 (1.38)"], "largest move of a host atom, Å": 0.15, "distance from the site's middle, Å": 1.24, "swelling of the crystal at a fixed number of sites, Å³, from the stress": 0.1, "Bader charge, e": -0.68, "host atoms' median Bader charges, e": {"W": 0.1, "Si": -0.05}}, "search": {"starts": 6, "of which ended in this form": 2, "next lowest ends, in r²SCAN": [{"eV higher, in the large cell": 0.08, "nearest atoms": {"W": 1, "Si": 2}, "shortest distance, Å": 1.79}, {"eV higher, in the small cell": 1.79, "nearest atoms": {"Si": 1}, "shortest distance, Å": 1.49}]}, "doubts": ["Some of these results are doubtful; see the notes after them."], "notes_on_the_results": {"doubts": ["Defects add very much in this crystal, as they do in semimetals. The value is only the slope at vanishing concentration, with the pure, cold crystal's Fermi level. A whole at.% would shift and blur the bands, and may add far less, as it may at room temperature.", "Spin–orbit coupling, which these values lack, raises the small cell's by 16%."]}}, {"defect": "H bound to a vacancy on the Si site", "the added resistivity in the dilute limit, in µΩ·cm per at.%, as a mean over directions": {"r²SCAN": 97.3, "PBEsol": 81.8, "RPBE": 87.3, "LAK": 108.0}, "the methods' range, as % of their mean": 28, "that resistivity along each axis, in r²SCAN": {"a": 98.4, "c": 95.1}, "that resistivity from the small cell, in r²SCAN": {"relaxed": 155.0, "with the host's atoms left on their sites": 223.0, "relaxed, with spin–orbit coupling": 171.0}, "the relaxed defect, in r²SCAN": {"nearest atoms' distances from it, Å (and those of their sites in the perfect crystal)": ["1 W at 1.76 (1.74)"], "largest move of a host atom, Å": 0.15, "distance from the site's middle, Å": 0.88, "swelling of the crystal at a fixed number of sites, Å³, from the stress": -1.8, "Bader charge, e": -0.29, "host atoms' median Bader charges, e": {"W": 0.1, "Si": -0.05}}, "search": {"starts": 10, "of which ended in this form": 1, "next lowest ends, in r²SCAN": [{"eV higher, in the small cell": 0.51, "nearest atoms": {"W": 2, "Si": 2}, "shortest distance, Å": 1.9}, {"eV higher, in the small cell": 0.56, "nearest atoms": {"W": 1, "Si": 1}, "shortest distance, Å": 1.78}, {"eV higher, in the small cell": 4.22, "nearest atoms": {"W": 2, "Si": 1}, "shortest distance, Å": 1.78}]}, "doubts": ["Some of these results are doubtful; see the notes after them."], "notes_on_the_results": {"doubts": ["Defects add very much in this crystal, as they do in semimetals. The value is only the slope at vanishing concentration, with the pure, cold crystal's Fermi level. A whole at.% would shift and blur the bands, and may add far less, as it may at room temperature.", "The small cell's value is 59% higher, so the large one's may not have converged.", "In r²SCAN, PBEsol, RPBE and LAK the program warns that the defect's disturbance fills the supercell."]}}], "where it sits": {"about": "Each place's energy over the lowest one's, in eV, with any host atom that it replaces returned to the crystal. Vibrations are left out, and this doesn't say how much dissolves. The energies depend on the host's chemical potentials, and are given at the two outer bounds, where one of its own point defects costs nothing. A compound that forms a second phase first can stop an eV or more short of either. A functional is left out if those defects lack it, or if in it they would form by themselves. A place that is lowest at both bounds is lowest at any composition, and otherwise these don't settle it.", "at the bound that is rich in W": {"between the sites": {"r²SCAN": 1.48, "PBEsol": 1.27, "RPBE": 1.43}, "bound to a vacancy on the W site": {"r²SCAN": 6.21, "PBEsol": 5.91, "RPBE": 5.63}, "bound to a vacancy on the Si site": {"r²SCAN": 0.0, "PBEsol": 0.0, "RPBE": 0.0}}, "at the bound that is rich in Si": {"between the sites": {"r²SCAN": 0.77, "PBEsol": 0.62, "RPBE": 0.66}, "bound to a vacancy on the W site": {"r²SCAN": 0.0, "PBEsol": 0.0, "RPBE": 0.0}, "bound to a vacancy on the Si site": {"r²SCAN": 2.05, "PBEsol": 1.98, "RPBE": 1.66}}, "halfway between those": {"between the sites": {"r²SCAN": 0.1, "PBEsol": 0.0, "RPBE": 0.21}, "bound to a vacancy on the W site": {"r²SCAN": 2.08, "PBEsol": 2.01, "RPBE": 1.98}, "bound to a vacancy on the Si site": {"r²SCAN": 0.0, "PBEsol": 0.04, "RPBE": 0.0}}}, "series": ["The resistivity of H between the sites in conductors for wiring (those whose own defects typically add over 60 µΩ·cm per at.%)", "The resistivity of foreign atoms between the sites of WSi2", "The resistivity of H in place of an atom in conductors for wiring (those whose own defects typically add over 60 µΩ·cm per at.%)", "The resistivity of foreign atoms on the W site of WSi2", "The resistivity of foreign atoms on the Si site of WSi2"], "structures, in r²SCAN": {"crystal": {"primitive vectors, Å": [[0.0, -3.2116, 0.0], [-3.2116, 0.0, 0.0], [1.6058, -1.6058, -3.902]], "atoms, Å": ["W 0 0 0", "Si -1.6058 -1.6058 -1.289", "Si 0 -3.2116 -2.6131"], "supercell, in primitive vectors": [[0, 5, 0], [-5, 0, 0], [-4, -1, 3]]}, "H between the sites": {"place in the crystal, Å": [0.0, -1.606, -0.908], "nearest atoms, from there": ["H 0 0 0", "Si -1.751 0 -0.419", "Si 1.751 0 -0.419", "W 0 -1.614 0.911", "W 0 1.614 0.911", "Si 0 1.632 -1.722", "Si 0 -1.632 -1.722", "Si 1.62 0 2.212", "Si -1.62 0 2.212", "W 1.609 0 -2.985", "W -1.609 0 -2.985", "Si -1.61 -3.22 -0.382", "Si 1.61 -3.22 -0.382", "Si -1.61 3.22 -0.382", "Si 1.61 3.22 -0.382", "W -3.213 -1.608 0.907", "W 3.213 -1.608 0.907", "W -3.213 1.608 0.907", "W 3.213 1.608 0.907", "Si 0 1.609 3.526", "Si 0 -1.609 3.526", "Si -3.23 1.63 -1.718", "Si 3.23 1.63 -1.718", "Si -3.23 -1.63 -1.718", "Si 3.23 -1.63 -1.718"]}, "H bound to a vacancy on the W site": {"place in the crystal, Å": [0.0, 0.0, 0.0], "nearest atoms, from there": ["H 0 0 1.237", "Si -1.555 1.555 -1.242", "Si 1.555 1.555 -1.242", "Si -1.555 -1.555 -1.242", "Si 1.555 -1.555 -1.242", "Si 0 0 -2.6", "Si 1.646 1.646 1.252", "Si -1.646 1.646 1.252", "Si 1.646 -1.646 1.252", "Si -1.646 -1.646 1.252", "Si 0 0 2.766", "W 0 -3.204 0.003", "W 0 3.204 0.003", "W -3.204 0 0.003", "W 3.204 0 0.003", "Si 0 3.209 2.603", "Si 3.209 0 2.603", "Si -3.209 0 2.603", "Si 0 -3.209 2.603", "Si 0 3.214 -2.608", "Si -3.214 0 -2.608", "Si 3.214 0 -2.608", "Si 0 -3.214 -2.608"]}, "H bound to a vacancy on the Si site": {"place in the crystal, Å": [-1.606, -1.606, -1.289], "nearest atoms, from there": ["H 0 0 -0.877", "Si 0 0 2.424", "Si 1.574 1.574 -1.294", "Si -1.574 1.574 -1.294", "Si 1.574 -1.574 -1.294", "Si -1.574 -1.574 -1.294", "W 0 0 -2.639", "W 1.65 -1.65 1.322", "W -1.65 -1.65 1.322", "W 1.65 1.65 1.322", "W -1.65 1.65 1.322", "Si 0 -3.138 0.007", "Si 0 3.138 0.007", "Si -3.138 0 0.007", "Si 3.138 0 0.007", "Si 0 3.201 2.582", "Si -3.201 0 2.582", "Si 3.201 0 2.582", "Si 0 -3.201 2.582", "W 0 3.21 -2.617", "W 3.21 0 -2.617", "W -3.21 0 -2.617", "W 0 -3.21 -2.617", "Si 1.591 1.591 3.891", "Si -1.591 1.591 3.891", "Si 1.591 -1.591 3.891", "Si -1.591 -1.591 3.891"]}}, "run_times": ["r²SCAN relaxation of the perfect crystal in our DFT code (3 atoms): 11 s on 8 vCPUs (AMD EPYC).", "r²SCAN relaxations from several starts, without symmetry, in our DFT code, 3 runs (81 to 82 atoms): 1,493 to 2,691 s each on 16 vCPUs (Intel Xeon, Intel Xeon 6975P-C).", "r²SCAN search for lower electronic states in our DFT code, 3 runs (81 to 82 atoms): 320 to 519 s each on 16 vCPUs (AMD EPYC, Intel Xeon, Intel Xeon 6975P-C).", "PBEsol stresses of the perfect crystal, for its volume, in our DFT code (3 atoms): 13 s on 8 vCPUs (AMD EPYC).", "PBEsol search for lower electronic states in our DFT code, 3 runs (81 to 82 atoms): 145 to 371 s each on 16 vCPUs (AMD EPYC, Intel Xeon).", "RPBE stresses of the perfect crystal, for its volume, in our DFT code (3 atoms): 18 s on 8 vCPUs (AMD EPYC).", "RPBE search for lower electronic states in our DFT code, 3 runs (81 to 82 atoms): 135 to 317 s each on 16 vCPUs (AMD EPYC, AMD EPYC 9755).", "r²SCAN relaxation in our DFT code, 4 runs (225 to 226 atoms): 159 to 792 s each on 16 vCPUs (AMD EPYC, AMD EPYC 9R45, Intel Xeon, Intel Xeon Platinum 8488C).", "r²SCAN residual resistivity in our DFT code, 8 runs (81 to 226 atoms): 76 to 454 s each on 16 vCPUs (AMD EPYC, AMD EPYC 9R45, Intel Xeon, Intel Xeon 6975P-C, Intel Xeon Platinum 8488C).", "PBEsol residual resistivity in our DFT code, 3 runs (225 to 226 atoms): 374 to 653 s each on 16 vCPUs (Intel Xeon, Intel Xeon 6975P-C).", "RPBE residual resistivity in our DFT code, 3 runs (225 to 226 atoms): 556 to 669 s each on 16 vCPUs (AMD EPYC 9755, Intel Xeon).", "LAK stresses of the perfect crystal, for its volume, in our DFT code (3 atoms): 16 s on 8 vCPUs (AMD EPYC).", "LAK residual resistivity in our DFT code, 3 runs (225 to 226 atoms): 293 to 579 s each on 16 vCPUs (AMD EPYC, Intel Xeon, Intel Xeon 6975P-C).", "r²SCAN+SOC residual resistivity in our DFT code, 3 runs (81 to 82 atoms): 748 to 1,018 s each on 16 vCPUs (AMD EPYC 9755, Intel Xeon, Intel Xeon 6975P-C).", "r²SCAN single point on the perfect supercell in our DFT code, 2 runs (81 to 225 atoms): 11 to 46 s each on 16 vCPUs (AMD EPYC).", "PBEsol single point on the perfect supercell in our DFT code (225 atoms): 43 s on 16 vCPUs (AMD EPYC).", "RPBE single point on the perfect supercell in our DFT code (225 atoms): 42 s on 16 vCPUs (AMD EPYC).", "r²SCAN stresses of the perfect crystal, for its volume, in our DFT code (3 atoms): 19 s on 8 vCPUs (AMD EPYC)."]}